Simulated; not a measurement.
{"formula": "KTlGeO4", "space_group": "P2_1/m", "property": "Bader charges", "method": {"name": "r²SCAN, with Bader's analysis of the density", "program": "our DFT code", "known_error": "In our tests on over 100 crystals, our DFT code's and VASP's mean charges of an element differed by 0.01 e in the median, and by about 0.3 e at most, in perchlorates, where our DFT code's match a calculation with all the electrons."}, "notes": ["A Bader charge is not an oxidation state: in a salt it's usually smaller, and in an alloy it also counts how the atoms share the space.", "Our own script averages the atoms' charges, and gives any maximum of the density on a bond between two like atoms of a non-metal or metalloid to those atoms.", "The values leave out spin–orbit coupling.", "The remaining notes are on the crystal's structure and ground state.", "The gap in r²SCAN is typically 20 to 30% too narrow, by our tests."], "values": {"mean_charges_e": {"K": 0.88, "Tl": 1.61, "Ge": 2.36, "O": -1.21}, "mean_basin_volumes_Å3": {"K": 21.0, "Tl": 16.4, "Ge": 8.1, "O": 16.8}}, "structure": {"cell": {"a": 5.683, "b": 5.819, "c": 7.245, "beta": 107.6}, "sites": [["K", "2e", 0.1998, 0.25, 0.4363], ["Tl", "2e", 0.2974, 0.25, 0.9552], ["Ge", "2e", 0.7596, 0.25, 0.8377], ["O", "2e", 0.9457, 0.25, 0.6855], ["O", "2e", 0.9725, 0.25, 0.0695], ["O", "4f", 0.4598, 0.5228, 0.1887]], "relaxed_in": "r²SCAN", "starting_structure": "a calculated one from the Alexandria database"}, "ground_state": {"method": "r²SCAN", "program": "our DFT code", "energy_above_hull_meV_per_atom": 66, "magnetic_order": "none"}, "run_times": {"this_property": ["Our DFT code, r²SCAN single point with Bader charges (14 atoms, 160 k-points): 54 s on 4 vCPUs (Intel Xeon)."]}}